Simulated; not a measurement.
{"formula": "CrCoAlB2", "space_group": "Amm2", "property": "Bader charges", "method": {"name": "r²SCAN, with Bader's analysis of the density", "program": "our DFT code", "known_error": "In our tests on over 100 crystals, our DFT code's and VASP's mean charges of an element differed by 0.01 e in the median, and by about 0.3 e at most, in perchlorates, where our DFT code's match a calculation with all the electrons."}, "notes": ["Sites are numbered by element in the order of the structure's list, and are given only where an element's atoms differ by 0.05 e or more.", "A Bader charge is not an oxidation state: in a salt it's usually smaller, and in an alloy it also counts how the atoms share the space.", "Our own script averages the atoms' charges, and gives any maximum of the density on a bond between two like atoms of a non-metal or metalloid to those atoms.", "Electrons between the atoms, as in an electride, count as an atom's unless the density has a maximum there.", "The remaining notes are on the crystal's structure and ground state.", "r²SCAN puts the magnetic metals Cr, Fe and Co too low in energy beside many of their compounds, so one that has been made can seem unstable, most of all where that element is among its competing phases.", "r²SCAN can give a metal moments that are too large, or that the real one lacks, and can choose the wrong order."], "caution": "The crystal's structure or ground state is in some doubt; see the notes after the results.", "structure": {"cell": {"a": 2.916, "b": 2.888, "c": 10.992}, "sites": [["Cr", "2a", 0, 0, 0], ["Co", "2a", 0, 0, 0.3003], ["Al", "2b", 0.5, 0, 0.6522], ["B", "2b", 0.5, 0, 0.4433], ["B", "2b", 0.5, 0, 0.8551]], "relaxed_in": "r²SCAN", "starting_structure": "a calculated one from the Open Quantum Materials Database"}, "values": {"mean_charges_e": {"Cr": 0.39, "Co": -0.18, "Al": 1.71, "B": -0.96}, "charges_of_unlike_sites_e": {"B1": -1.13, "B2": -0.79}, "mean_basin_volumes_Å3": {"Cr": 10.7, "Co": 11.3, "Al": 6.8, "B": 8.7}}, "ground_state": {"method": "r²SCAN", "program": "our DFT code", "energy_above_hull_meV_per_atom": 111, "magnetic_order": "antiferromagnetic"}, "notes_on_the_results": {"notes": ["The remaining notes are on the crystal's structure and ground state.", "Against the structure on which the magnetic orders were first compared, the lowest one's relaxation strains the crystal by up to 1.0% and shifts atoms by up to 0.07 Å."]}, "run_times": {"this_property": ["Our DFT code, r²SCAN single point with Bader charges (10 atoms, 1,008 k-points, spin-polarised): 32 s on 16 vCPUs (AMD EPYC)."]}}